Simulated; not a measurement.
{"formula": "TlHgPS4", "space_group": "P2_1/m", "property": "electric field gradients and quadrupole couplings", "method": {"name": "r²SCAN+rVV10", "program": "dft", "known_error": "These runs use's own PAW data, which differ from the ground state's."}, "notes": ["The gradients are for atoms at rest. Vzz is the tensor's principal value of largest size. A coupling is the size of eQVzz/h, for the isotope's tabulated quadrupole moment Q (Stone, IAEA, INDC(NDS)-0833, 2021). A site's number counts its element's sites in the structure's order.", "Spin–orbit coupling is left out, which can move the gradients at and beside Tl and Hg. In our tests it moved some heavy elements' by next to nothing, and Bi's in Bi₂Se₃ by over half.", "We haven't compared a gradient at Tl and Hg with measurement, so the known error doesn't cover it.", "The remaining notes are on the crystal's structure and ground state.", "The gap in r²SCAN+rVV10 is typically 20 to 30% too narrow, by our tests."], "caution": "The crystal's structure or ground state is in some doubt; see the notes after the results.", "structure": {"cell": {"a": 6.111, "b": 6.814, "c": 8.508, "beta": 106.62}, "sites": [["Tl", "2e", 0.2318, 0.25, 0.07], ["Hg", "2e", 0.2307, 0.25, 0.5492], ["P", "2e", 0.8111, 0.25, 0.6994], ["S", "2e", 0.5823, 0.25, 0.4665], ["S", "2e", 0.6675, 0.25, 0.8827], ["S", "4f", 0.0313, 0.0139, 0.7181]], "relaxed_in": "r²SCAN+rVV10", "starting_structure": "a calculated one from the Alexandria database"}, "values": {"sites": {"Tl": {"Vzz_1e21_V_per_m2": 3.15, "asymmetry": 0.14}, "Hg": {"Vzz_1e21_V_per_m2": -30.0, "asymmetry": 0.67, "Vzz_axis": "towards a neighbouring S", "isotope": "201Hg", "quadrupole_coupling_size_MHz": 280, "highest_NQR_line_MHz": 150}, "P": {"Vzz_1e21_V_per_m2": -1.71, "asymmetry": 0.1}, "S1": {"Vzz_1e21_V_per_m2": -19.2, "asymmetry": 0.79, "isotope": "33S", "quadrupole_coupling_size_MHz": 32.2, "highest_NQR_line_MHz": 17.7}, "S2": {"Vzz_1e21_V_per_m2": 18.3, "asymmetry": 0.04, "isotope": "33S", "quadrupole_coupling_size_MHz": 30.7, "highest_NQR_line_MHz": 15.4}, "S3": {"Vzz_1e21_V_per_m2": 14.9, "asymmetry": 0.49, "isotope": "33S", "quadrupole_coupling_size_MHz": 25.1, "highest_NQR_line_MHz": 13.0}}}, "ground_state": {"method": "r²SCAN+rVV10", "program": "dft", "energy_above_hull_meV_per_atom": 38, "magnetic_order": "none"}, "notes_on_the_results": {"notes": ["The remaining notes are on the crystal's structure and ground state.", "The crystal's relaxation moved far from the starting structure.", "The crystal's strongest bonds, judged by their lengths, formed layers before its relaxation, and now form a three-dimensional network."]}, "run_times": {"this_property": ["r²SCAN+rVV10 single point with electric field gradients (14 atoms, 120 k-points): 47 s on 4 vCPUs (Intel Xeon)."]}}